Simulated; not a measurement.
{"film": "amorphous In–Ga oxide (In:Ga = 1:5)", "defect": "an oxygen vacancy", "method": "Plane-wave PAW DFT in VASP 6.6.1, with the potentials In_d, Ga_d_GW, Zn, O and H, at 450 eV, in a periodic amorphous cell of about 72 metal atoms, made self-consistent at the one k-point (¼, ¼, ¼). Each run begins with a rough one in PBEsol, which in a charged cell gives a BRMIX warning, as it starts from neutral atoms. Every run is a single point at a structure that r²SCAN relaxed in our DFT code, in a cell that a learned potential had quenched. A defect's structure is a minimum from a search about one site. It needn't be the lowest there, nor its charge the stable one. The cell has one defect for about 100 O, and a uniform background cancels any charge. Its O are matched to the perfect film's by the least movement, which also names any vacant site, and a distance from the defect is from the nearest of that site and its H. The O K edge is the absorption of X-rays by one O's 1s electron, in the dipole approximation, as the mean of three polarisations. The cell is made self-consistent, without spin, with a whole 1s electron or half of one taken from that O and from the cell, in the meta-GGA r²SCAN or LAK. With that density held, the empty levels are found at four special k-points. A line's energy is its level, plus the cost in total energy of the whole hole in the same functional, plus one constant for each method, which puts crystalline ZnO's highest peak at 537.6 eV, the median of seven published spectra, which span 1.1 eV. Lines are Gaussians, 1 eV wide at half height, and there are no vibrations or excitations of a second electron. Everything is for 528 to 548 eV. The edge is where the cross-section first reaches 0.25 Mb, the mean energy is weighted by it, and a peak is a maximum that stands out by 3% of the highest. An initial-state shift is the depth of r²SCAN's 1s level with no hole, less the mean in the perfect cell. For that, the levels of the half of the atoms that lie furthest from the defect are aligned with the perfect cell's. The O is the hydroxyl's, or at a vacancy the one within 4 Å whose level the vacancy changes most, up or down. It's compared with the O at the same site of the perfect film. A film's spectrum would be the mean over all its O. In, Ga and Zn count as bonded to O within 2.65, 2.35 and 2.5 Å, and to H within 2.45, 2.2 and 2.25, and H to O within 1.3.", "film's_making": "The film is modelled by 8 cubic, periodic and stoichiometric cells of 180 atoms, with no surface and no hydrogen of their own. A learned potential cooled each from a melt, at 10 K/ps from 1,900 to 700 K, at no pressure. r²SCAN relaxed the cells to zero pressure, though a cube keeps a shear stress of about 1 GPa, and aged them: it put a vacancy (neutral, and +2) or a proton at each O, or a hydride beside each metal atom, relaxed, undid that and relaxed again, and kept any form that was over 0.04 eV lower with no O–O or metal–metal bond. A wider search can still find lower ones. A sputtered or ALD film isn't made so, and its structure may differ.", "known_errors": "At three sites in r²SCAN with a whole hole, a 3×3×3 mesh in place of the four k-points changed the cross-section by 1% on average, and moved the edge and peaks by at most 0.1 eV, though a faint peak can come or go. No larger cell was tried, and no second code has repeated a spectrum.", "lab_check": "Six measured peaks of crystalline β-Ga₂O₃, In₂O₃ and Mg(OH)₂ were compared with our nearest ones. On the scale that we had fixed beforehand, from the highest peaks of ZnO and MgO, r²SCAN's with a whole hole were 1.0 eV off on average, or 30% of the peaks' spacing, which misses our bar of 15%. That matched different peaks of MgO, so after seeing the spectra we set the scale here on ZnO alone. On it the miss is 0.5 eV (15%) with a whole hole in either functional, which is no fresh test. Half a hole does as well on the oxides, but gives no separate first peak in the hydroxide. The heights weren't checked, and we found no measured spectrum of a film like these or of a defect.", "series": "O K edges: oxygen vacancies in amorphous In–Ga oxide (In:Ga = 1:5)", "cell": {"name": "cell 4, site 110", "atoms_with_no_defect": "In12 Ga60 O108", "side_Å": 13.06, "film's_density_g/cm³": 5.5}, "charge": "0", "metals_about_the_vacant_site_in_the_perfect_film": "Ga3", "atoms_within_4_Å_of_the_defect_or_described_below,_by_their_numbers_in_this_cell,_xyz_in_Å": "the vacant site: 0.00 0.00 0.00; Ga 43: 0.11 1.75 -0.71; Ga 58: 2.15 -0.19 0.07; Ga 56: -0.18 -1.67 -1.66; O 125: 1.62 -1.43 -1.17; O 152: 1.71 -0.03 1.87; Ga 55: 0.08 -0.50 2.54; O 128: 2.08 1.60 -0.51; O 87: -1.58 -1.07 2.02; O 174: -2.02 -1.44 -1.43; O 94: -2.40 1.70 0.83; O 173: 0.12 2.29 2.36; O 133: -0.27 3.53 -0.04; O 84: 0.08 -3.43 -1.11; O 115: 0.44 -2.33 2.76; O 110: -0.29 -1.27 -3.44; O 98: 0.60 2.86 -2.45; O 176: -2.37 1.89 -2.34; Ga 33: -1.66 2.72 2.18; Ga 25: -1.17 -3.05 2.07; In 2: -2.29 -0.13 -3.15; Ga 16: -3.09 2.29 -0.73; O 109: 2.64 -2.78 0.85; In 10: -3.29 0.25 2.18; Ga 52: -3.38 -2.04 -0.34; O 83: 3.93 -0.32 0.59", "about_this_form": ["In r²SCAN this form's highest filled level lies 0.3 to 0.7 eV under the conduction edge. "], "O": "atom 133", "is": "the most changed O within 4 Å", "neighbours_(and_how_many_O_each_metal_has)": "Ga at 1.94 Å (3 O), Ga at 1.94 Å (5 O), In at 2.12 Å (6 O)", "from_the_defect_Å": 3.54, "in_the_perfect_film": "Ga at 1.87 Å (4 O), Ga at 2.06 Å (5 O), In at 2.12 Å (6 O)", "moved_from_there_Å": 0.24, "initial-state_shift_in_r²SCAN_eV": -0.61, "of_which_the_change_from_the_perfect_film_eV": -0.8, "absorption_in_the_perfect_film": {"cross-section_in_Mb_at_every_0.5_eV_from_528_eV": {"r²SCAN, whole hole": "0.00 0.00 0.00 0.00 0.00 0.01 0.04 0.15 0.30 0.56 0.93 1.15 1.17 0.99 0.73 0.53 0.46 0.48 0.52 0.62 0.65 0.62 0.67 0.75 0.77 0.79 0.73 0.62 0.54 0.46 0.42 0.42 0.40 0.35 0.30 0.28 0.30 0.31 0.32 0.33 0.33", "r²SCAN, half a hole": "0.00 0.00 0.00 0.00 0.00 0.02 0.06 0.16 0.32 0.54 0.81 1.07 1.24 1.20 0.92 0.65 0.55 0.57 0.66 0.76 0.72 0.64 0.67 0.81 0.98 1.06 0.94 0.81 0.69 0.61 0.58 0.55 0.47 0.38 0.35 0.36 0.36 0.36 0.37 0.37 0.37", "LAK, whole hole": "0.00 0.00 0.00 0.00 0.00 0.01 0.06 0.17 0.32 0.59 0.93 1.11 1.08 0.90 0.67 0.51 0.47 0.48 0.52 0.60 0.62 0.59 0.65 0.71 0.72 0.75 0.70 0.59 0.53 0.46 0.42 0.41 0.39 0.35 0.30 0.28 0.29 0.30 0.32 0.33 0.33"}, "peaks_in_eV_(and_Mb)": {"r²SCAN, whole hole": "533.8 (1.19), 537.9 (0.65), 540.4 (0.79)", "r²SCAN, half a hole": "534.1 (1.26), 537.6 (0.76), 540.4 (1.06)", "LAK, whole hole": "533.6 (1.13), 537.8 (0.63), 540.5 (0.75)"}, "edge_eV": {"r²SCAN, whole hole": 531.85, "r²SCAN, half a hole": 531.8, "LAK, whole hole": 531.8}, "mean_energy_eV": {"r²SCAN, whole hole": 538.54, "r²SCAN, half a hole": 538.79, "LAK, whole hole": 538.54}}, "absorption_with_the_defect": {"cross-section_in_Mb_at_every_0.5_eV_from_528_eV": {"r²SCAN, whole hole": "0.00 0.00 0.00 0.00 0.01 0.05 0.11 0.22 0.37 0.56 0.76 0.86 0.70 0.54 0.60 0.69 0.72 0.73 0.76 0.73 0.65 0.70 0.85 0.90 0.86 0.75 0.64 0.53 0.46 0.45 0.42 0.36 0.31 0.27 0.27 0.27 0.28 0.29 0.31 0.36 0.43", "r²SCAN, half a hole": "0.00 0.00 0.00 0.01 0.05 0.10 0.15 0.26 0.44 0.63 0.75 0.82 0.73 0.62 0.62 0.68 0.75 0.86 0.92 0.80 0.72 0.82 0.87 0.92 1.02 1.07 0.91 0.73 0.68 0.61 0.51 0.43 0.36 0.33 0.33 0.33 0.33 0.33 0.36 0.43 0.50", "LAK, whole hole": "0.00 0.00 0.00 0.00 0.01 0.05 0.12 0.22 0.37 0.55 0.73 0.83 0.66 0.53 0.61 0.69 0.70 0.70 0.74 0.69 0.60 0.65 0.78 0.84 0.83 0.73 0.64 0.53 0.46 0.44 0.41 0.36 0.31 0.27 0.26 0.27 0.28 0.29 0.32 0.36 0.43"}, "peaks_in_eV_(and_Mb)": {"r²SCAN, whole hole": "533.5 (0.86), 537.1 (0.76), 539.5 (0.90)", "r²SCAN, half a hole": "533.5 (0.82), 536.9 (0.92), 540.4 (1.08)", "LAK, whole hole": "533.4 (0.83), 537.0 (0.74), 539.6 (0.85)"}, "edge_eV": {"r²SCAN, whole hole": 531.62, "r²SCAN, half a hole": 531.47, "LAK, whole hole": 531.6}, "mean_energy_eV": {"r²SCAN, whole hole": 538.6, "r²SCAN, half a hole": 538.8, "LAK, whole hole": 538.63}}, "change_from_the_perfect_film_eV": {"edge": {"r²SCAN, whole hole": -0.23, "r²SCAN, half a hole": -0.32, "LAK, whole hole": -0.2}, "mean energy": {"r²SCAN, whole hole": 0.07, "r²SCAN, half a hole": 0.01, "LAK, whole hole": 0.08}}, "run_times": ["r²SCAN ground state, with core levels and field gradients, in VASP, 2 runs (179 to 180 atoms): 410 to 686 s each on 16 vCPUs (AMD EPYC, Intel Xeon).", "r²SCAN single point with a core hole, and its absorption at that density, in VASP, 2 runs (179 to 180 atoms): 1,886 to 3,419 s each on 16 vCPUs (AMD EPYC).", "r²SCAN single point with half a core hole, and its absorption at that density, in VASP, 2 runs (179 to 180 atoms): 2,156 to 4,006 s each on 16 vCPUs (AMD EPYC).", "LAK single point with a core hole, and its absorption at that density, in VASP, 2 runs (179 to 180 atoms): 2,234 to 2,257 s each on 16 vCPUs (Intel Xeon).", "LAK ground state, with core levels and field gradients, in VASP, 2 runs (179 to 180 atoms): 755 to 1,090 s each on 16 vCPUs (AMD EPYC, Intel Xeon)."]}